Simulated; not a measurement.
{"formula": "Ti6CoGe2", "space_group": "P-62m", "property": "plasma frequency and Fermi velocity", "method": {"name": "r²SCAN", "program": "The DFT code and BoltzTraP2 26.3.1", "known_error": "In our tests on 28 metals, its plasma frequencies missed the measured ones by 13% in the median and were mostly too high, most of all in the magnets Fe and FeSn, at 1.7 and 2.6 times the measured."}, "notes": ["BoltzTraP2 interpolated the bands from 2293 irreducible k-points. The sums over the Fermi surface are at 300 K, without spin–orbit coupling. The plasma frequency is Drude's, unscreened. All electrons are taken to have one mean free path λ, which isn't calculated. Correlations that make electrons heavier are left out.", "These are the figures of the magnetic order that is given, and can change much with that order.", "The remaining notes are on the crystal's structure and ground state.", "r²SCAN puts the magnetic metals Cr, Fe and Co too low in energy beside many of their compounds, so one that has been made can seem unstable, most of all where that element is among its competing phases."], "caution": "The crystal's structure or ground state is in some doubt; see the notes after the results.", "values": {"plasma_frequency_eV": 2.32, "rms_fermi_velocity_1e5_m_per_s": 2.16, "resistivity_times_mean_free_path_1e-16_ohm_m2": 22.5, "lowest_plasma_frequency_eV": 1.69, "highest_plasma_frequency_eV": 3.24, "resistivity_times_mean_free_path_along_best_axis_1e-16_ohm_m2": 13.2, "resistivity_times_mean_free_path_along_worst_axis_1e-16_ohm_m2": 34.7}, "structure": {"cell": {"a": 7.142, "c": 3.185}, "sites": [["Ti", "3f", 0.4028, 0, 0], ["Ti", "3g", 0.7499, 0, 0.5], ["Co", "1a", 0, 0, 0], ["Ge", "2d", "1/3", "2/3", 0.5]], "relaxed_in": "r²SCAN", "starting_structure": "a guess, made by putting other elements into a known structure and scaling its cell"}, "ground_state": {"method": "r²SCAN", "program": "dft", "energy_above_hull_meV_per_atom": 23, "magnetic_order": "antiferromagnetic"}, "notes_on_the_results": {"notes": ["The plasma frequency is 1.69 eV in the ab plane and 3.24 along c, with a root mean square of 2.32. On their own k-mesh, these sums have 0.69 states per eV and atom at the Fermi level.", "The resistivity times λ is 34.7 × 10⁻¹⁶ Ω m² in the ab plane and 13.2 along c, with a harmonic mean of 22.5.", "The remaining notes are on the crystal's structure and ground state.", "DFT often gives a metal weak moments that the real one lacks, so this one's may not be real."]}, "run_times": {"this_property": ["r²SCAN single point with band energies, 14 runs (18 atoms, 512 k-points, spin-polarised): from 80 s (bands at 54 k-points) to 4.0 min (bands at 458 k-points) on 16 vCPUs (AMD EPYC), summing to 44 min.", "BoltzTraP2, band interpolation and Boltzmann transport, 5 runs (18 atoms, 24 bands): from 6 s (54 irreducible k-points) to 38 s (2,293 irreducible k-points) on 4 vCPUs (AMD EPYC), summing to 69 s.", "Together these used 12 vCPU-hours."]}}